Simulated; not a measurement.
{"formula": "BaSn(OH)6", "space_group": "P2_1/c", "property": "band gap", "method": {"name": "HSE06, without phonons or spin–orbit coupling, but for the values that name the coupling", "program": "dft"}, "notes": ["The change that spin–orbit coupling makes to the gap is from HSE06 made self-consistent with it.", "Coordinates of k are in the reciprocal axes of the conventional cell."], "structure": {"cell": {"a": 9.355, "b": 6.379, "c": 11.018, "beta": 118.21}, "sites": [["Ba", "4e", 0.1793, 0.0036, 0.7173], ["Sn", "2a", 0, 0, 0], ["Sn", "2d", 0.5, 0, 0.5], ["O", "4e", 0.0432, 0.5966, 0.693], ["O", "4e", 0.0902, 0.7124, 0.9807], ["O", "4e", 0.2213, 0.1486, 0.0817], ["O", "4e", 0.2872, 0.1583, 0.3944], ["O", "4e", 0.3729, 0.7167, 0.4549], ["O", "4e", 0.4941, 0.0213, 0.6885], ["H", "4e", 0.1308, 0.5121, 0.7635], ["H", "4e", 0.185, 0.729, 0.9662], ["H", "4e", 0.261, 0.2213, 0.4632], ["H", "4e", 0.3088, 0.0714, 0.1568], ["H", "4e", 0.4243, 0.6219, 0.5318], ["H", "4e", 0.4912, 0.1695, 0.7055]], "relaxed_in": "r²SCAN", "starting_structure": "a measured one from the Crystallography Open Database"}, "values": {"band_gap_eV": 5.65, "gap_type": "indirect", "valence_top_at": "zone-boundary point k = (0.5, 0.5, −0.5)", "conduction_bottom_at": "Γ", "least_direct_gap_eV": 5.69, "least_direct_gap_at": "Γ", "band_gap_with_spin_orbit_eV": 5.64, "least_direct_gap_with_spin_orbit_eV": 5.68}, "ground_state": {"method": "r²SCAN", "program": "dft", "energy_above_hull_meV_per_atom": 0, "band_gap_eV": 4.51, "band_gap_with_spin_orbit_eV": 4.5, "magnetic_order": "none"}, "notes_on_the_results": {"on_the_method": {"known_error": "In our tests on crystals other than halides to which it gave 4 to 6 eV, HSE06 missed 14 measured band gaps by 0.4 eV on average, nearly always too narrow, and 28 edges of absorption by as much, either way."}}, "run_times": {"this_property": ["HSE06 single point with band energies, 2 runs (56 atoms, bands at 1 k-point): 90 s (9 k-points) and 2.3 min (12 k-points) on 16 vCPUs (AMD EPYC).", "HSE06+SOC single point with band energies (56 atoms, 9 k-points, bands at 1 k-point): 19 min on 8 vCPUs (AMD EPYC).", "Together these used 3.6 vCPU-hours."]}}